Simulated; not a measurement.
{"formula": "Cs2LiScCl6", "space_group": "R-3m", "property": "point defect", "of": {"defect": "Mg on Sc's site", "site": ["Sc", "3a", 0, 0, 0]}, "method": {"name": "r²SCAN+rVV10 supercell at one k-point, searched from several starting structures in PBEsol, corrected for its size, and set against HSE06's band edges", "program": "VASP 6.6.1, with our DFT code for the band edges and the permittivity, and pydefect 0.10.1 for the correction", "known_error": "Twenty-four acceptors' levels were 0.26 eV from measured ones on average, and mostly too deep, and localised holes were up to 0.8 eV too deep; formation energies were 0.5 eV off for Schottky and Frenkel pairs, nearly all in halides, and a like calculation of neutral oxygen vacancies was 0.8 eV off."}, "notes": ["Charges from +1 to −1 were calculated, in a supercell of 60 atoms whose images lie 12.5 Å apart. There, at one mean-value k-point, away from Γ, VASP relaxed twelve defect structures with PBEsol, and then, with r²SCAN+rVV10, the best at each charge that the defect held. A relaxation stops, often at its first step in the second functional, once it is predicted to gain under 4 meV more in the first or 8 meV in the second, and that gain is counted. One that runs out of steps may have up to 50 meV left. The size correction (after Kumagai and Oba) uses a static permittivity of 7.4 to 8.5 by axis. Of two sites it is on the one that is lowest at a charge of −1, by 0.09 eV in PBEsol. Its other charges were started only there, and on another site its levels may differ.", "The remaining notes are on the crystal's structure and ground state.", "The gap of a halide in r²SCAN+rVV10 is typically 25 to 35% too narrow, by our tests."], "caution": "Some of these results are doubtful; see the notes after them.", "values": {"host_band_gap_eV": 5.41, "stable_charges": [0, -1], "further_charges_may_be_stable": true, "transition_levels": [{"charges": "0/-1", "above_valence_band_eV": 1.62, "below_conduction_band_eV": 3.79, "kind": "hole localised at the defect"}], "formation_energy_with_fermi_level_at_valence_band_top_eV": {"+1": 1.28, "0": 0.89, "-1": 2.51}, "formation_energy_with_fermi_level_in_mid_gap_eV": -0.2, "growth_for_these_energies": {"favours_the_defect": "most", "chemical_potentials_from_elements_at_0_K_eV": {"Mg": -4.67, "Sc": -7.46}, "in_equilibrium_with": ["Cl₂ gas at 1000 K and 1 bar", "solid LiCl from the Materials Project", "solid Cs₃Li₂Cl₅ from the Materials Project", "solid CsMgCl₃ from the Materials Project"]}, "unpaired_electrons": {"0": 1, "-1": 0}, "capture_of_a_carrier": {"charge_before": 0, "captures": "electron", "zero_phonon_line_eV": 3.79, "relaxation_energy_eV": 1.68, "mean_phonon_energy_meV": 29, "huang_rhys_factor": 57.1, "classical_barrier_to_nonradiative_capture_eV": 0.66, "emission_peak_if_radiative_eV": 2.11, "emission_width_at_300_K_eV": 0.73}}, "structure": {"cell": {"a": 7.224, "c": 35.647}, "sites": [["Cs", "6c", 0, 0, 0.1261], ["Cs", "6c", 0, 0, 0.2893], ["Li", "6c", 0, 0, 0.4109], ["Sc", "3a", 0, 0, 0], ["Sc", "3b", 0, 0, 0.5], ["Cl", "18h", 0.1588, 0.8412, 0.4583], ["Cl", "18h", 0.1627, 0.8373, 0.0401]], "relaxed_in": "r²SCAN+rVV10", "starting_structure": "a measured one from the Crystallography Open Database"}, "ground_state": {"method": "r²SCAN+rVV10", "program": "our DFT code", "energy_above_hull_meV_per_atom": 0, "magnetic_order": "none"}, "notes_on_the_results": {"notes": ["Aligned by the mean electrostatic potential, HSE06's valence-band top lies 0.57 eV below r²SCAN+rVV10's, and its conduction-band bottom 0.54 eV above r²SCAN+rVV10's, whose gap is 4.31 eV with the supercell's settings. Unless it is said below, a deep level stays put while those edges move, so its depth changes by that edge's shift.", "At the level (0/−1) the hole is localised on a pair of Cl that were 3.53 Å apart. Its energy is taken from the orbital that it empties, in the distorted cell with that orbital filled, since r²SCAN would spread it out, and moves with the valence-band top from r²SCAN to HSE06. It isn't known whether the defect can turn positive, since no starting structure put a second hole into the first one's distortion.", "At a charge of −1, it has 6 Cl at 2.50 Å, where Sc had 6 Cl at 2.49 Å. At a charge of 0 the defect has the localised hole. It is shared by two Cl, which close from 3.53 to 2.73 Å and hold 49% of its orbital each.", "At a charge of +1 it or the atoms near it can rearrange, but the best such structure that was found misses being stable by 0.39 eV where it comes nearest: it has 4 Cl at 2.30 to 2.43 Å, where Sc had 6 Cl at 2.49 Å (of which 2 Cl are now 2.87 Å away), and lies 0.5 Å off the site, and 2 Cl atoms have moved 0.8 to 0.9 Å off their sites, and two Cl have formed a bond of 1.99 Å.", "At a charge of 0 the defect can capture an electron from the conduction-band bottom, which frees 3.79 eV. The atoms then move, by 6.1 amu^½ Å in mass-weighted distance, and give 1.68 eV to phonons, so the emission peaks at 2.11 eV. Of that relaxation, 0.36 eV is the correction for the cell's size, mostly for the ions' polarisation beyond it. The motion and its forces are only those within the cell. By the forces that set off that motion, the phonons' mean energy is 29 meV, and so the Huang–Rhys factor is 57. That makes the band 0.52 eV wide at half its height in the cold, and 0.73 eV at 300 K. The two states' parabolas cross 0.66 eV up, which is the classical barrier to capture without light. Any error in HSE06's gap passes into these energies. Stiff modes rule the phonons' mean energy, so the Huang–Rhys factor is a lower bound. The electron is taken from its band's edge, though by this method it first traps itself in this crystal, by 0.75 eV, which would lower the zero-phonon line by as much. In our tests in GaN, this method's emission peaks were 0.15 to 0.9 eV too low.", "By this method a hole also traps itself in the perfect crystal, by 0.81 eV, so no more than the rest of its depth binds it to the defect.", "Cl₂ is taken as no richer than at 1000 K and 1 bar, and all else is at 0 K. With the Fermi level less than 2.90 eV below the conduction-band bottom its energy is below zero, so it would form until it had pushed the Fermi level back.", "Only the nearest neighbours are listed, so longer bonds may be left out. HSE06 often makes so wide a gap too narrow, by a few tenths of an eV or, in the widest, by over 2 eV, so levels may lie further from one edge or both than is given, and one just inside the true gap may be missed. The edges' error also passes into the formation energies of charged states, and of those with a shallow or localised carrier."]}, "run_times": {"this_property": ["Our DFT code, r²SCAN single point, 2 runs (20 atoms): 8 s (25 k-points) and 22 s (108 k-points) on 4 vCPUs (AMD EPYC).", "Our DFT code, r²SCAN single point with band energies (20 atoms, 25 k-points, bands at 26 k-points): 11 s on 16 vCPUs (AMD EPYC).", "Our DFT code, r²SCAN single point with band energies (20 atoms, 25 k-points, bands at 3 k-points): 10 s on 4 vCPUs (AMD EPYC).", "Our DFT code, HSE06 single point (20 atoms, 16 k-points): 31 s on 16 vCPUs (AMD EPYC).", "Our DFT code, r²SCAN single point with band energies (20 atoms, 32 k-points, bands at 4 k-points): 24 s on 4 vCPUs (Intel Xeon).", "Our DFT code, r²SCAN DFPT Γ-point phonons, permittivity and Born charges with their ground state (20 atoms, 25 k-points, further k-points of its own for the field's response): 31 s on 16 vCPUs (AMD EPYC).", "pydefect, finite-size charge corrections, 15 runs: 2 to 3 s each on 4 vCPUs (AMD EPYC), summing to 36 s.", "Its runs, timed or not, include those on the perfect crystal, and any on an element, but not those behind its hull of competing phases."]}}